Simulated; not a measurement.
{"formula": "Ba6PtAg", "space_group": "P-31c", "property": "electric field gradients and quadrupole couplings", "method": {"name": "r²SCAN", "program": "dft", "known_error": "These runs use the DFT code's usual PAW data, as the ground state did."}, "notes": ["The gradients are for atoms at rest. Vzz is the tensor's principal value of largest size. A coupling is the size of eQVzz/h, for the isotope's tabulated quadrupole moment Q (Stone, IAEA, INDC(NDS)-0833, 2021).", "Spin–orbit coupling is left out, which can move the gradients at and beside Pt. In our tests it moved some heavy elements' by next to nothing, and Bi's in Bi₂Se₃ by over half.", "We haven't compared a gradient at Pt with measurement, so the known error doesn't cover it.", "The gradients are those of the magnetic state, whose order, uneven filling of the orbitals or slight distortion can give a site a gradient or an asymmetry that the structure's symmetry forbids. Where it makes a site's atoms differ, the largest is given. An NQR line leaves out the hyperfine field of that order, which would split it.", "The remaining notes are on the crystal's structure and ground state.", "r²SCAN can give a metal moments that are too large, or that the real one lacks, and can choose the wrong order."], "caution": "Some of these results are doubtful; see the notes after them.", "values": {"sites": {"Ba": {"Vzz_1e21_V_per_m2": -7.54, "asymmetry": 0.31, "isotope": "137Ba", "quadrupole_coupling_size_MHz": 43.0, "highest_NQR_line_MHz": 21.9}, "Pt": {"Vzz_1e21_V_per_m2": 0.36, "asymmetry": 0.0, "Vzz_axis": "along c"}, "Ag": {"Vzz_1e21_V_per_m2": 0.84, "asymmetry": 0.0}}}, "structure": {"cell": {"a": 8.001, "c": 15.326}, "sites": [["Ba", "12i", 0.0002, 0.3195, 0.6197], ["Pt", "2b", 0, 0, 0], ["Ag", "2c", "1/3", "2/3", 0.25]], "relaxed_in": "r²SCAN", "starting_structure": "a calculated one from the Alexandria database"}, "ground_state": {"method": "r²SCAN", "program": "dft", "energy_above_hull_meV_per_atom": null, "magnetic_order": "ferromagnetic", "kind_of_order_is_decided_in_this_method": false}, "notes_on_the_results": {"notes": ["At Pt, a coarser mesh of k-points changes the gradient by 8%.", "The gradient at Pt is what is left of large parts that cancel.", "At Ba and Ag, a coarser mesh of k-points may change the gradient by up to a quarter, or by 0.04 × 10²¹ V/m² where it is small.", "The remaining notes are on the crystal's structure and ground state.", "We don't give the energy above the hull, which is in doubt."]}, "run_times": {"this_property": ["r²SCAN single point with electric field gradients (16 atoms, 320 k-points, spin-polarised): 5.8 min on 16 vCPUs (Intel Xeon).", "r²SCAN single point with electric field gradients on a coarser k-mesh as a check (16 atoms, 144 k-points, spin-polarised): 5.2 min on 16 vCPUs (Intel Xeon).", "Together these used 2.9 vCPU-hours."]}}